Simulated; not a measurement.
{"formula": "MoCl3", "space_group": "P-31c", "property": "electronic permittivity and Born charges", "method": {"name": "HSE06 perturbation theory, with the ions held, on the structure from r²SCAN+U+rVV10 (U = 2.7 eV on Mo), in its magnetic order and averaged over that order's domains", "program": "dft", "known_error": "In our tests of HSE06 on 15 magnetic insulators, beside four in which it gave no value or didn't finish, the electronic permittivity was typically 6% from the measured one, and no crystal's mean error was much over 10%, except in two compounds of Eu, whose values were 20 and 51% too high, but no tested crystal was made of layers or chains or had a moment on a 4d or 5d metal."}, "notes": ["The indices and the reflectance, at normal incidence, hold well below the gap and above the vibrations, and the polarisability is by Clausius and Mossotti's relation. A single permittivity is a mean over directions, and the single index and the reflectance follow from the mean electronic permittivity. The principal indices are listed lowest first, and the birefringence is their spread.", "Tensors have x along a and y in the plane of a and b, and a Born tensor is that of the atom at its site's listed position, with a row for each direction of the field. An element's sites are numbered in the structure's order.", "The structure's stability wasn't tested in HSE06.", "The remaining notes are on the crystal's structure and ground state.", "r²SCAN+U+rVV10 can choose the wrong magnetic order, or give one to a crystal that really has none."], "caution": "Some of these results are doubtful; see the notes after them.", "structure": {"cell": {"a": 6.193, "c": 11.684}, "sites": [["Mo", "2a", 0, 0, 0.25], ["Mo", "2c", "1/3", "2/3", 0.25], ["Cl", "12i", 0.0106, 0.3335, 0.1293]], "relaxed_in": "r²SCAN+U+rVV10 (U = 2.7 eV on Mo)", "starting_structure": "a measured one from the Crystallography Open Database"}, "values": {"electronic_permittivity": 3.75, "refractive_index": 1.94, "principal_refractive_indices": [1.769, 2.014, 2.014], "birefringence": 0.244, "reflectance_below_the_gap": 0.102, "electronic_polarisability_Å3_per_formula_unit": 11.1, "electronic_permittivity_tensor": [[4.06, 0, 0], [0, 4.06, 0], [0, 0, 3.13]], "born_charges_e": [{"site": "Mo1", "mean": 2.74, "tensor": [[3.25, 0, 0], [0, 3.25, 0], [0, 0, 1.73]]}, {"site": "Mo2", "mean": 2.73, "tensor": [[3.23, 0, 0], [0, 3.23, 0], [0, 0, 1.72]]}, {"site": "Cl", "mean": -0.91, "tensor": [[-0.49, 0.01, -0.37], [0.01, -1.67, 0], [-0.31, 0, -0.58]]}]}, "ground_state": {"method": "r²SCAN+U+rVV10", "program": "dft", "energy_above_hull_meV_per_atom": 0, "magnetic_order": "antiferromagnetic"}, "notes_on_the_results": {"notes": ["Those differ slightly, which adds to the error of any difference between the runs, and can by itself fail a check.", "The field's k-mesh was a little too coarse. So HSE06's response is corrected by half of the change that PBEsol+U shows from that mesh to a converged one, since HSE06's electronic permittivity changed by about that share in our tests. Uncorrected, the mean electronic permittivity is 3.72.", "The remaining notes are on the crystal's structure and ground state.", "Its volume ends 9% larger than in the measured structure from which it began, which is beyond the usual error.", "The crystal's relaxation began in space group C2/c with 16 atoms in the primitive cell, and ended within 0.03 Å of the higher symmetry of space group P-31c.", "A U works against bonds between atoms of Mo or W, and favours moments in their place. In this crystal, atoms of Mo or W have moments, and their polyhedra share edges or faces. Not all such neighbours really bond. But if these do, their moments, their couplings and the gap may be false, and a form with shorter bonds may be more stable.", "The gap in r²SCAN+U+rVV10 may be too narrow, but a U on Mo or W can also open a gap in a crystal that is really a metal."]}, "run_times": {"this_property": ["HSE06 single point (16 atoms, 8 k-points, spin-polarised): 30 s on 16 vCPUs (AMD EPYC).", "HSE06 DFPT permittivity and Born charges with their ground state (16 atoms, 8 k-points, spin-polarised): 15 min on 32 vCPUs (AMD EPYC).", "PBEsol+U single point (16 atoms, 32 k-points, spin-polarised): 16 s on 4 vCPUs (AMD EPYC).", "PBEsol+U single point (16 atoms, 108 k-points, spin-polarised): 17 s on 16 vCPUs (AMD EPYC).", "PBEsol+U single point with band energies, 3 runs (16 atoms, 108 k-points, spin-polarised): from 24 s (bands at 30 k-points) to 38 s (bands at 78 k-points) on 16 vCPUs (AMD EPYC), summing to 90 s.", "PBEsol+U DFPT permittivity and Born charges with their ground state (16 atoms, 8 k-points, spin-polarised): 48 s on 16 vCPUs (AMD EPYC).", "PBEsol+U DFPT permittivity and Born charges with their ground state (16 atoms, 32 k-points, further k-points of its own for the field's response, spin-polarised): 46 s on 16 vCPUs (AMD EPYC).", "Together these used 8.9 vCPU-hours."]}}